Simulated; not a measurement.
{"formula": "AgCo5Se8", "space_group": "Cm", "property": "orbital make-up of the electronic states", "method": {"name": "r²SCAN, with Löwdin's projections of the states", "program": "our DFT code", "known_error": "In our tests on 61 crystals, our DFT code and VASP agreed within 0.05 eV on a centre and 1 point on a share nine times in ten, but another choice of orbitals often changes a share by 10 to 60% of itself, and typically moves a centre by 0.1 eV, or by 0.3 for an early metal's d and 0.7 for a metal's p."}, "notes": ["Our DFT code projects the states on free atoms' orbitals, made orthogonal by Löwdin's method, and our own script averages over energy, so counts and shares are approximate.", "A shell's centre is the mean energy of the middle 80% of its filled states, over all its element's atoms, and its marks are the means around their 10% and 90% points. Its count includes its share of the bonds, so a formally empty shell has one too.", "Energies are from the Fermi level, and states are counted down to −12 eV, or −17 for Se 4p. A shell may have gaps between its marks, so its centre is a mean and needn't be a level. Weight in a distant band can pull a mark far out, and the centre too.", "Densities of states are of both spins, and are converged to about 5%, except beside narrow peaks and in dips. Those at the Fermi level are averaged over about 0.1 eV, so beside a steep edge they take in its tail.", "The rest of the states lies in shells that aren't named, such as most elements' outer s, or in no orbital, as between the atoms. Most metals' empty p shells aren't projected on, so their neighbours' counts and shares take in part of that weight.", "These states are calculated without spin–orbit coupling, which would split Se 4p.", "The remaining notes are on the crystal's structure and ground state.", "Without a U, r²SCAN can turn an insulating sulfide or selenide with moments into a metal, as r²SCAN did GaV₄S₈ in our tests, though most such metals had no gap in HSE06 either.", "r²SCAN can give a metal moments that are too large, or that the real one lacks, and can choose the wrong order."], "caution": "The crystal's structure or ground state is in some doubt; see the notes after the results.", "structure": {"cell": {"a": 18.544, "b": 3.509, "c": 8.214, "beta": 107.22}, "sites": [["Ag", "2a", 0, -0.5, 0], ["Co", "2a", 0.1273, 0, 0.4908], ["Co", "2a", 0.1777, 0, 0.8252], ["Co", "2a", 0.4744, 0, 0.5234], ["Co", "2a", 0.7742, 0, 0.1917], ["Co", "2a", 0.8159, 0, 0.5496], ["Se", "2a", 0.0423, 0, 0.698], ["Se", "2a", 0.2376, 0, 0.366], ["Se", "2a", 0.2994, 0, 0.0273], ["Se", "2a", 0.391, 0, 0.7021], ["Se", "2a", 0.55, 0, 0.3363], ["Se", "2a", 0.6539, 0, 0.9981], ["Se", "2a", 0.712, 0, 0.6695], ["Se", "2a", 0.8978, 0, 0.3833]], "relaxed_in": "r²SCAN", "starting_structure": "a calculated one from the Alexandria database"}, "values": {"filled_shells": {"Ag 4d": {"electrons_per_atom": 9.8, "centre_eV": -3.93, "lower_mark_eV": -4.9, "upper_mark_eV": -2.8}, "Co 3d": {"electrons_per_atom": 7.7, "centre_eV": -1.98, "lower_mark_eV": -4.2, "upper_mark_eV": -0.8}, "Se 4p": {"electrons_per_atom": 4.4, "centre_eV": -3.85, "lower_mark_eV": -6.2, "upper_mark_eV": -1.0}}, "states_at_the_fermi_level_per_eV_per_atom": 0.22, "mean_states_per_eV_per_atom_in_ranges_from_the_fermi_level": {"−1.5 to 0 eV": 1.12, "−0.3 to 0 eV": 0.36, "0 to 0.3 eV": 0.22, "0 to 1.5 eV": 0.52}, "shares_at_the_fermi_level_percent": {"Se 4p": 48, "Co 3d": 46, "Ag 4d": 1, "the rest": 6}, "states_at_the_fermi_level_per_eV_per_atom_of_its_element": {"Ag 4d": 0.03, "Co 3d": 0.29, "Se 4p": 0.19}}, "ground_state": {"method": "r²SCAN", "program": "our DFT code", "energy_above_hull_meV_per_atom": 60, "magnetic_order": "antiferromagnetic", "kind_of_order_is_decided_in_this_method": false}, "notes_on_the_results": {"notes": ["Within 1.5 eV of the Fermi level the density of states, per eV and atom and averaged over about 0.1 eV, is highest (1.97) at −1.30 eV. It stays above half of that from −1.73 to −0.73 eV, which reaches beyond those 1.5 eV. Within 1.5 eV of the Fermi level it is lowest (0.19) at +0.10 eV.", "The remaining notes are on the crystal's structure and ground state.", "The crystal's relaxation moved far from the starting structure.", "The magnetic order is undecided, since a start with parallel spins from this structure ends lower.", "Relaxed from the crystal's structure, a start with parallel spins ends as low or lower, so the magnetic order is in doubt."]}, "run_times": {"this_property": ["Our DFT code, r²SCAN single point with density of states (28 atoms, 100 k-points, 720-point k-mesh for the density of states, spin-polarised): 34 min on 16 vCPUs (Intel Xeon)."]}}